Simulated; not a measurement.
{"material": "TaSn₂ on GaAs(001)", "family": "metallic compounds on III–V and II–VI semiconductors", "design": {"semiconductor": "GaAs", "face": "(001)", "contact": "TaSn2"}, "name": "TaSn₂ on GaAs(001)", "semiconductor": "GaAs", "semiconductor_face": "(001)", "contact": "TaSn2", "contact_structure": "relaxed from COD 1527604", "contact_space_group": "Fddd", "spin": "none, so any magnetic order is left out", "terminating_element": null, "segregated_element": null, "method": "Periodic cells of alternating semiconductor and contact, each with two interfaces and its own orientation of the contact, which takes the strain. The learned potential PET-MAD chose each cell's endings and arrangement. Our DFT code then relaxed all but the semiconductor's middle in r²SCAN (PAW, 480 eV). A barrier joins r²SCAN's Fermi level to the bulk's HSE06 band edges through the electrostatic potential in that middle, with spin–orbit coupling in the valence edge. It and the interface energy are means of the cell's two interfaces. The interface energy is against the bulk semiconductor and the strained contact, whose strain energy is the learned potential's, at the chemical potentials given, which are in the middle of any range that is left free, and against the pure element for any added atoms. That with no reservoir has each cell at the potentials that favour it least, of those that the two crystals allow. A relaxation has settled once its forces are under 0.12 eV/Å and the next step promises under 0.03 eV, or once they are under 0.35 eV/Å and two steps have gained under 0.03 eV.", "check_against_measurements": {"summary": "This method failed its comparison with measurements on such contacts. Against 47 published barriers of cleanly laid contacts on III–V crystals, nearly all pure metals and two on an antimony-covered face, it was 0.30 eV off (root mean square), and 0.19 eV too low on average. The difference between two contacts on one crystal was 0.22 eV off, which is worse than the 0.17 eV of predicting none, though the difference between two semiconductors under one metal did beat that. These compounds, the ordered alloys and interface energies are unchecked. So these values are this method's, and aren't known to be a real contact's.", "properties": {}}, "notes": ["arsenic's chemical potential is against its layers as r²SCAN relaxed them, which lie much further apart than in grey arsenic", "every interface is clean and at 0 K; the search lets the outer 3 to 4 Å of each crystal mix, which for a reactive metal can take up most or all of the contact, as that may be only 11 Å thick", "the search is short and can miss the lowest arrangement, and the barriers have no image lowering or band bending", "the k-mesh is shifted to leave out the zone's centre, so states at a band's very edge aren't sampled; a negative barrier means that the Fermi level lies in the band, and its size is rough", "VASP supplied the band edges' small steps from the k-mesh to the true extrema, and the spin–orbit shift"], "caution": "Some of these results are doubtful; see the notes after them.", "electron_barrier_eV": 0.69, "hole_barrier_eV": 0.54, "hse06_band_gap_eV": 1.23, "interface_energy_J_per_m2": 0.84, "interface_energy_with_no_reservoir_J_per_m2": 1.02, "values_are": "means over the cells", "cells_without_a_result": 0, "barrier_standard_error_eV": 0.08, "barrier_standard_error_is": "from the 0.14 eV by which such a contact's cells usually scatter", "chemical_potentials_against_the_elements_eV": {"Ga": -0.45, "As": -0.45, "Ta": -0.11, "Sn": -0.06}, "cells": [{"contact_face": "(011)", "contact_strains_percent": [4.9, -0.1], "area_angstrom2": 64.3, "formula": "As36Ga32Sn25Ta10", "electron_barrier_eV": 0.57, "hole_barrier_eV": 0.66, "interface_energy_J_per_m2": 0.79, "rough_electron_barriers_at_the_semiconductors_upper_and_lower_faces_from_the_field_in_its_middle_eV": [0.41, 0.73], "k_mesh": [6, 2, 1], "largest_force_eV_per_angstrom": 0.082, "relaxation_settled": true, "thickest_mixed_layer_angstrom": 0.0, "contact_atoms": 35, "contact_atoms_over_3.6_angstrom_from_the_semiconductors": 26, "structure_from_the_learned_potential": {"lattice_angstrom": [[4.01, 4.01, 0.0], [-8.019, 8.019, 0.0], [-2.194, 4.513, 37.469]], "species": ["Sn", "Sn", "Ta", "Ta", "Sn", "Sn", "Sn", "Sn", "Ta", "Sn", "Sn", "Sn", "As", "As", "As", "As", "Ga", "Ga", "Ga", "Ga", "As", "As", "As", "As", "Ga", "Ga", "Ga", "Ga", "As", "As", "As", "As", "Ga", "Ga", "Ga", "Ga", "As", "As", "As", "As", "Ga", "Ga", "Ga", "Ga", "As", "As", "As", "As", "Ga", "Ga", "Ga", "Ga", "As", "As", "As", "As", "Ga", "Ga", "Ga", "Ga", "As", "As", "As", "As", "Ga", "Ga", "Ga", "Ga", "As", "As", "As", "As", "Ga", "Ga", "Ga", "Ga", "As", "As", "As", "As", "Sn", "Sn", "Ta", "Sn", "Sn", "Sn", "Sn", "Ta", "Ta", "Sn", "Sn", "Sn", "Sn", "Ta", "Ta", "Sn", "Sn", "Sn", "Sn", "Ta", "Ta", "Sn", "Sn"], "cartesian_positions_angstrom": [[0.138, 1.705, -16.085], [-0.988, 8.952, -16.008], [-3.606, 7.456, -15.661], [1.45, 4.384, -15.599], [-4.53, 10.244, -15.422], [-1.317, 5.557, -15.384], [-2.081, 2.897, -14.226], [-6.032, 7.767, -14.3], [3.418, 4.256, -13.464], [-0.41, 8.029, -12.858], [-3.323, 8.008, -12.857], [0.592, 3.879, -12.854], [-4.06, 10.26, -11.622], [-0.017, 1.766, -11.398], [-3.953, 6.039, -11.207], [-0.028, 5.94, -11.236], [-5.963, 9.953, -10.036], [-6.118, 6.142, -10.014], [-1.981, 2.022, -9.903], [-1.989, 5.954, -9.776], [2.012, 3.961, -8.574], [-2.019, 8.088, -8.564], [-6.01, 8.045, -8.505], [-1.995, 3.96, -8.42], [3.994, 4.008, -7.111], [-3.993, 8.024, -7.097], [-0.037, 8.031, -7.081], [0.044, 3.989, -7.074], [0.003, 1.987, -5.667], [-0.004, 6.012, -5.677], [-4.008, 6.024, -5.671], [-4.008, 10.027, -5.679], [-6.015, 6.015, -4.253], [2.005, 2.005, -4.253], [2.005, 6.015, -4.253], [-2.005, 6.015, -4.253], [-6.015, 8.019, -2.835], [2.005, 4.01, -2.835], [-2.005, 4.01, -2.835], [-2.005, 8.019, -2.835], [-4.01, 4.01, -1.418], [-4.01, 8.019, -1.418], [4.01, 4.01, -1.418], [0.0, 4.01, -1.418], [-4.01, 6.015, 0.0], [-4.01, 10.024, 0.0], [0.0, 2.005, 0.0], [0.0, 6.015, 0.0], [2.005, 6.015, 1.418], [-2.005, 6.015, 1.418], [-6.015, 6.015, 1.418], [2.005, 2.005, 1.418], [-2.005, 4.01, 2.835], [-2.005, 8.019, 2.835], [-6.015, 8.019, 2.835], [2.005, 4.01, 2.835], [4.01, 4.01, 4.253], [0.0, 4.01, 4.253], [0.0, 8.019, 4.253], [-4.01, 8.019, 4.253], [-0.006, 2.002, 5.681], [-0.004, 6.015, 5.681], [-4.017, 6.009, 5.675], [-3.998, 10.03, 5.675], [2.014, 2.016, 7.067], [-2.018, 6.006, 7.082], [-6.01, 6.018, 7.099], [1.996, 6.008, 7.1], [-5.961, 8.045, 8.512], [-2.029, 8.009, 8.526], [1.999, 3.99, 8.523], [-2.02, 4.012, 8.521], [0.04, 0.055, 9.853], [-0.029, 8.033, 9.921], [-0.015, 4.086, 9.932], [-3.998, 8.012, 9.999], [-3.785, 10.143, 11.383], [-0.127, 2.008, 11.325], [-4.229, 5.992, 11.43], [0.033, 6.049, 11.375], [-2.108, 5.552, 12.834], [-5.925, 10.098, 12.949], [-0.153, 0.282, 13.215], [-2.04, 10.002, 13.575], [1.165, 5.102, 13.74], [-3.261, 7.574, 14.994], [-0.387, 2.451, 15.118], [-6.23, 8.362, 15.257], [-1.207, 5.258, 15.402], [0.258, 7.761, 15.732], [-4.754, 10.973, 15.846], [-5.852, 6.006, 17.099], [1.188, 4.954, 17.145], [-4.416, 8.564, 17.535], [-1.408, 3.537, 17.567], [0.763, 1.343, 17.886], [-2.264, 6.388, 17.898], [-3.7, 3.846, 19.278], [-4.698, 10.846, 19.281], [-2.514, 8.682, 19.637], [-1.536, 1.647, 19.63], [-0.087, 4.224, 20.011], [-5.102, 7.253, 20.085]]}, "structure_relaxed_in_r2scan": {"lattice_angstrom": [[4.01, 4.01, 0.0], [-8.019, 8.019, 0.0], [-2.168, 4.532, 37.421]], "species": ["Sn", "Sn", "Ta", "Ta", "Sn", "Sn", "Sn", "Sn", "Ta", "Sn", "Sn", "Sn", "As", "As", "As", "As", "Ga", "Ga", "Ga", "Ga", "As", "As", "As", "As", "Ga", "Ga", "Ga", "Ga", "As", "As", "As", "As", "Ga", "Ga", "Ga", "Ga", "As", "As", "As", "As", "Ga", "Ga", "Ga", "Ga", "As", "As", "As", "As", "Ga", "Ga", "Ga", "Ga", "As", "As", "As", "As", "Ga", "Ga", "Ga", "Ga", "As", "As", "As", "As", "Ga", "Ga", "Ga", "Ga", "As", "As", "As", "As", "Ga", "Ga", "Ga", "Ga", "As", "As", "As", "As", "Sn", "Sn", "Ta", "Sn", "Sn", "Sn", "Sn", "Ta", "Ta", "Sn", "Sn", "Sn", "Sn", "Ta", "Ta", "Sn", "Sn", "Sn", "Sn", "Ta", "Ta", "Sn", "Sn"], "cartesian_positions_angstrom": [[0.123, 1.759, -16.056], [-0.984, 8.919, -16.033], [-3.607, 7.41, -15.683], [1.455, 4.376, -15.613], [-4.478, 10.228, -15.444], [-1.269, 5.514, -15.342], [-2.254, 2.926, -14.288], [-5.994, 7.76, -14.259], [3.449, 4.283, -13.537], [-0.402, 8.006, -12.712], [-3.262, 8.022, -12.885], [0.628, 3.935, -12.858], [-4.071, 10.274, -11.639], [-0.06, 1.798, -11.428], [-3.953, 6.09, -11.187], [-0.044, 5.907, -11.154], [-5.993, 9.958, -10.065], [-6.142, 6.143, -10.018], [-1.972, 2.037, -9.887], [-2.016, 5.945, -9.732], [2.015, 3.959, -8.572], [-2.021, 8.096, -8.547], [-6.014, 8.052, -8.505], [-2.009, 3.957, -8.378], [3.994, 4.004, -7.114], [-4.002, 8.026, -7.098], [-0.05, 8.032, -7.061], [0.052, 3.99, -7.074], [0.004, 1.987, -5.665], [-0.006, 6.008, -5.667], [-4.01, 6.03, -5.662], [-4.009, 10.028, -5.673], [-6.015, 6.015, -4.253], [2.005, 2.005, -4.253], [2.005, 6.015, -4.253], [-2.005, 6.015, -4.253], [-6.015, 8.019, -2.835], [2.005, 4.01, -2.835], [-2.005, 4.01, -2.835], [-2.005, 8.019, -2.835], [-4.01, 4.01, -1.418], [-4.01, 8.019, -1.418], [4.01, 4.01, -1.418], [0.0, 4.01, -1.418], [-4.01, 6.015, 0.0], [-4.01, 10.024, 0.0], [0.0, 2.005, 0.0], [0.0, 6.015, 0.0], [2.005, 6.015, 1.418], [-2.005, 6.015, 1.418], [-6.015, 6.015, 1.418], [2.005, 2.005, 1.418], [-2.005, 4.01, 2.835], [-2.005, 8.019, 2.835], [-6.015, 8.019, 2.835], [2.005, 4.01, 2.835], [4.01, 4.01, 4.253], [0.0, 4.01, 4.253], [0.0, 8.019, 4.253], [-4.01, 8.019, 4.253], [-0.008, 2.003, 5.679], [-0.002, 6.015, 5.672], [-4.02, 6.01, 5.675], [-3.998, 10.027, 5.671], [2.014, 2.006, 7.069], [-2.012, 6.002, 7.078], [-6.017, 6.009, 7.111], [1.993, 6.013, 7.102], [-5.978, 8.04, 8.509], [-2.029, 7.994, 8.518], [1.999, 3.991, 8.504], [-2.022, 4.016, 8.517], [0.02, 0.077, 9.88], [-0.032, 8.043, 9.929], [-0.004, 4.072, 9.913], [-4.01, 7.982, 9.988], [-3.781, 10.104, 11.329], [-0.173, 2.03, 11.346], [-4.272, 5.988, 11.436], [0.046, 6.036, 11.346], [-2.115, 5.568, 12.818], [-5.874, 10.049, 12.945], [-0.193, 0.331, 13.272], [-2.126, 10.001, 13.589], [1.125, 5.098, 13.739], [-3.311, 7.56, 14.96], [-0.397, 2.49, 15.096], [-6.221, 8.358, 15.257], [-1.216, 5.293, 15.37], [0.26, 7.798, 15.756], [-4.757, 10.94, 15.834], [-5.789, 5.959, 17.022], [1.182, 5.0, 17.094], [-4.392, 8.566, 17.516], [-1.406, 3.568, 17.52], [0.786, 1.317, 17.872], [-2.247, 6.391, 17.869], [-3.666, 3.848, 19.212], [-4.672, 10.834, 19.23], [-2.43, 8.682, 19.568], [-1.497, 1.606, 19.577], [-0.078, 4.216, 20.012], [-5.074, 7.282, 20.08]]}}, {"contact_face": "(001)", "contact_strains_percent": [-0.1, -3.7], "area_angstrom2": 80.4, "formula": "As40Ga43Sn44Ta18", "electron_barrier_eV": 0.71, "hole_barrier_eV": 0.52, "interface_energy_J_per_m2": 0.9, "rough_electron_barriers_at_the_semiconductors_upper_and_lower_faces_from_the_field_in_its_middle_eV": [0.57, 0.85], "k_mesh": [6, 2, 1], "largest_force_eV_per_angstrom": 0.078, "relaxation_settled": true, "thickest_mixed_layer_angstrom": 0.0, "contact_atoms": 62, "contact_atoms_over_3.6_angstrom_from_the_semiconductors": 50, "structure_from_the_learned_potential": {"lattice_angstrom": [[4.01, 4.01, 0.0], [-12.029, 8.019, 0.0], [4.408, -3.962, 41.819]], "species": ["Sn", "Sn", "Sn", "Sn", "Sn", "Sn", "Sn", "Sn", "Sn", "Sn", "Sn", "Ga", "Ga", "Ga", "As", "As", "As", "As", "As", "Ga", "Ga", "Ga", "Ga", "Ga", "As", "As", "As", "As", "As", "Ga", "Ga", "Ga", "Ga", "Ga", "As", "As", "As", "As", "As", "Ga", "Ga", "Ga", "Ga", "Ga", "As", "As", "As", "As", "As", "Ga", "Ga", "Ga", "Ga", "Ga", "As", "As", "As", "As", "As", "Ga", "Ga", "Ga", "Ga", "Ga", "As", "As", "As", "As", "As", "Ga", "Ga", "Ga", "Ga", "Ga", "As", "As", "As", "As", "As", "Ga", "Ga", "Ga", "Ga", "Ga", "As", "As", "As", "As", "As", "Ga", "Ga", "Ga", "Ga", "Ga", "Sn", "Sn", "Sn", "Sn", "Sn", "Sn", "Sn", "Sn", "Sn", "Ta", "Ta", "Ta", "Ta", "Ta", "Ta", "Sn", "Sn", "Sn", "Sn", "Sn", "Sn", "Sn", "Sn", "Sn", "Sn", "Sn", "Sn", "Ta", "Ta", "Ta", "Ta", "Ta", "Ta", "Sn", "Sn", "Sn", "Sn", "Sn", "Sn", "Sn", "Sn", "Sn", "Sn", "Sn", "Sn", "Ta", "Ta", "Ta", "Ta", "Ta", "Ta"], "cartesian_positions_angstrom": [[-4.411, 8.001, -14.065], [-9.76, 9.319, -13.997], [-3.05, 2.648, -13.918], [-7.462, 7.354, -12.389], [-2.246, 6.051, -12.238], [-0.016, 3.475, -12.149], [3.237, 4.46, -12.152], [-6.592, 10.168, -12.181], [-5.319, 4.984, -12.165], [2.087, 2.109, -10.418], [-2.705, 2.025, -10.18], [-6.623, 5.973, -9.912], [-5.274, 10.037, -9.849], [-1.46, 6.012, -9.729], [-9.954, 8.052, -8.598], [-5.97, 8.001, -8.591], [1.957, 4.01, -8.506], [-2.016, 3.997, -8.478], [-2.036, 8.032, -8.472], [-11.992, 8.013, -7.16], [-7.98, 8.08, -7.13], [-4.031, 4.064, -7.065], [-4.04, 7.96, -7.07], [-0.008, 3.942, -7.048], [0.005, 1.953, -5.664], [-8.02, 6.028, -5.712], [-8.011, 10.046, -5.687], [-0.006, 6.008, -5.693], [-4.013, 6.013, -5.62], [-6.015, 10.024, -4.253], [-2.005, 6.015, -4.253], [-6.015, 6.015, -4.253], [2.005, 2.005, -4.253], [-2.005, 2.005, -4.253], [-10.024, 8.019, -2.835], [-6.015, 4.01, -2.835], [-6.015, 8.019, -2.835], [2.005, 4.01, -2.835], [-2.005, 4.01, -2.835], [-4.01, 8.019, -1.418], [0.0, 4.01, -1.418], [-4.01, 4.01, -1.418], [-8.019, 8.019, -1.418], [0.0, 0.0, -1.418], [-8.019, 6.015, 0.0], [0.0, 6.015, 0.0], [-4.01, 6.015, 0.0], [-8.019, 10.024, 0.0], [0.0, 2.005, 0.0], [-2.005, 6.015, 1.418], [2.005, 2.005, 1.418], [-2.005, 2.005, 1.418], [-6.015, 6.015, 1.418], [-6.015, 10.024, 1.418], [-2.005, 8.019, 2.835], [2.005, 4.01, 2.835], [-2.005, 4.01, 2.835], [-6.015, 8.019, 2.835], [-10.024, 8.019, 2.835], [0.0, 4.01, 4.253], [-8.019, 8.019, 4.253], [0.0, 0.0, 4.253], [-4.01, 4.01, 4.253], [-4.01, 8.019, 4.253], [0.02, 6.006, 5.678], [-8.035, 10.027, 5.672], [-0.022, 2.012, 5.678], [-3.997, 6.011, 5.672], [-8.021, 6.014, 5.669], [-6.009, 6.034, 7.078], [-1.982, 5.981, 7.084], [-6.024, 10.009, 7.079], [1.98, 2.043, 7.084], [-2.006, 2.007, 7.136], [-5.968, 3.994, 8.449], [-10.078, 8.039, 8.449], [-6.017, 8.021, 8.521], [1.985, 4.017, 8.58], [-1.987, 4.006, 8.58], [-8.112, 8.035, 9.855], [-3.923, 8.014, 9.856], [-12.01, 8.01, 9.947], [-4.034, 4.028, 9.942], [-0.002, 4.014, 10.047], [-8.025, 6.02, 11.212], [-7.999, 10.0, 11.353], [-4.039, 6.043, 11.351], [0.03, 1.951, 11.475], [-0.033, 6.078, 11.472], [-6.102, 6.732, 12.573], [-5.939, 9.31, 12.574], [2.095, 2.226, 12.845], [-2.103, 5.8, 12.838], [-2.006, 2.014, 12.867], [1.605, 4.16, 14.734], [-1.594, 3.87, 14.737], [-9.397, 6.688, 14.814], [-6.639, 5.345, 14.812], [-3.524, 6.489, 15.21], [-8.491, 9.562, 15.227], [0.604, 1.306, 16.688], [-0.591, 6.744, 16.692], [-6.008, 8.039, 16.839], [0.006, 4.022, 17.211], [-5.303, 5.396, 17.353], [-6.712, 10.678, 17.365], [-8.014, 6.034, 17.391], [2.653, 3.31, 17.378], [-2.642, 4.74, 17.373], [-1.999, 2.02, 18.227], [-8.728, 8.668, 18.428], [-3.292, 7.409, 18.411], [1.105, 2.908, 19.786], [-5.553, 9.605, 19.857], [-4.181, 4.257, 19.822], [-1.094, 5.136, 19.783], [-7.839, 11.807, 19.839], [-6.467, 6.467, 19.854], [-1.995, 2.013, 21.317], [-8.681, 8.696, 21.431], [-3.336, 7.375, 21.413], [0.672, 1.348, 22.202], [-6.011, 8.036, 22.238], [-0.659, 6.697, 22.184], [0.008, 4.022, 22.272], [-6.68, 10.708, 22.35], [-5.337, 5.362, 22.328], [-2.655, 4.68, 23.117], [2.67, 3.363, 23.154], [-8.01, 6.03, 23.197], [-0.452, 2.451, 24.665], [-7.139, 9.145, 24.748], [-1.798, 7.801, 24.695], [-10.221, 8.268, 24.74], [-4.89, 6.93, 24.725], [0.469, 5.584, 24.651], [-2.686, 4.694, 26.171], [2.702, 3.348, 26.225], [-8.009, 6.035, 26.268], [-2.002, 2.023, 27.058], [-8.679, 8.714, 27.212], [-3.33, 7.346, 27.148], [0.665, 1.359, 27.22], [-5.998, 8.036, 27.229], [-0.665, 6.688, 27.154]]}, "structure_relaxed_in_r2scan": {"lattice_angstrom": [[4.01, 4.01, 0.0], [-12.029, 8.019, 0.0], [4.453, -4.03, 41.764]], "species": ["Sn", "Sn", "Sn", "Sn", "Sn", "Sn", "Sn", "Sn", "Sn", "Sn", "Sn", "Ga", "Ga", "Ga", "As", "As", "As", "As", "As", "Ga", "Ga", "Ga", "Ga", "Ga", "As", "As", "As", "As", "As", "Ga", "Ga", "Ga", "Ga", "Ga", "As", "As", "As", "As", "As", "Ga", "Ga", "Ga", "Ga", "Ga", "As", "As", "As", "As", "As", "Ga", "Ga", "Ga", "Ga", "Ga", "As", "As", "As", "As", "As", "Ga", "Ga", "Ga", "Ga", "Ga", "As", "As", "As", "As", "As", "Ga", "Ga", "Ga", "Ga", "Ga", "As", "As", "As", "As", "As", "Ga", "Ga", "Ga", "Ga", "Ga", "As", "As", "As", "As", "As", "Ga", "Ga", "Ga", "Ga", "Ga", "Sn", "Sn", "Sn", "Sn", "Sn", "Sn", "Sn", "Sn", "Sn", "Ta", "Ta", "Ta", "Ta", "Ta", "Ta", "Sn", "Sn", "Sn", "Sn", "Sn", "Sn", "Sn", "Sn", "Sn", "Sn", "Sn", "Sn", "Ta", "Ta", "Ta", "Ta", "Ta", "Ta", "Sn", "Sn", "Sn", "Sn", "Sn", "Sn", "Sn", "Sn", "Sn", "Sn", "Sn", "Sn", "Ta", "Ta", "Ta", "Ta", "Ta", "Ta"], "cartesian_positions_angstrom": [[-4.428, 8.065, -13.954], [-9.823, 9.404, -13.771], [-3.087, 2.704, -13.703], [-7.423, 7.421, -12.384], [-2.318, 6.083, -12.244], [0.039, 3.478, -12.152], [3.113, 4.479, -12.122], [-6.589, 10.218, -12.14], [-5.402, 4.938, -12.225], [2.106, 2.105, -10.371], [-2.713, 1.976, -10.154], [-6.689, 5.987, -9.926], [-5.288, 10.056, -9.806], [-1.492, 5.956, -9.761], [-9.96, 8.062, -8.541], [-5.978, 7.992, -8.593], [1.964, 4.0, -8.46], [-1.99, 3.96, -8.468], [-2.017, 8.02, -8.518], [-11.992, 8.019, -7.131], [-7.965, 8.08, -7.107], [-4.023, 4.063, -7.089], [-4.025, 7.952, -7.098], [-0.002, 3.944, -7.02], [0.002, 1.955, -5.643], [-8.017, 6.014, -5.711], [-8.007, 10.05, -5.668], [-0.01, 6.021, -5.686], [-4.009, 6.011, -5.631], [-6.015, 10.024, -4.253], [-2.005, 6.015, -4.253], [-6.015, 6.015, -4.253], [2.005, 2.005, -4.253], [-2.005, 2.005, -4.253], [-10.024, 8.019, -2.835], [-6.015, 4.01, -2.835], [-6.015, 8.019, -2.835], [2.005, 4.01, -2.835], [-2.005, 4.01, -2.835], [-4.01, 8.019, -1.418], [0.0, 4.01, -1.418], [-4.01, 4.01, -1.418], [-8.019, 8.019, -1.418], [0.0, 0.0, -1.418], [-8.019, 6.015, 0.0], [0.0, 6.015, 0.0], [-4.01, 6.015, 0.0], [-8.019, 10.024, 0.0], [0.0, 2.005, 0.0], [-2.005, 6.015, 1.418], [2.005, 2.005, 1.418], [-2.005, 2.005, 1.418], [-6.015, 6.015, 1.418], [-6.015, 10.024, 1.418], [-2.005, 8.019, 2.835], [2.005, 4.01, 2.835], [-2.005, 4.01, 2.835], [-6.015, 8.019, 2.835], [-10.024, 8.019, 2.835], [0.0, 4.01, 4.253], [-8.019, 8.019, 4.253], [0.0, 0.0, 4.253], [-4.01, 4.01, 4.253], [-4.01, 8.019, 4.253], [0.02, 6.007, 5.677], [-8.026, 10.026, 5.674], [-0.019, 2.013, 5.677], [-4.002, 6.014, 5.674], [-8.019, 6.015, 5.67], [-6.012, 6.038, 7.084], [-1.984, 5.982, 7.078], [-6.016, 10.006, 7.085], [1.985, 2.041, 7.079], [-2.004, 2.007, 7.132], [-5.973, 3.995, 8.442], [-10.064, 8.039, 8.444], [-6.014, 8.022, 8.534], [1.997, 4.012, 8.568], [-1.994, 4.012, 8.567], [-8.109, 8.037, 9.87], [-3.918, 8.008, 9.869], [-11.996, 8.006, 9.94], [-4.04, 4.031, 9.937], [0.002, 4.014, 10.023], [-8.017, 6.018, 11.222], [-8.001, 10.012, 11.365], [-4.026, 6.033, 11.362], [0.019, 1.954, 11.442], [-0.015, 6.075, 11.44], [-6.09, 6.72, 12.617], [-5.935, 9.322, 12.613], [2.057, 2.256, 12.833], [-2.055, 5.77, 12.826], [-2.004, 2.013, 12.844], [1.561, 4.197, 14.737], [-1.553, 3.84, 14.739], [-9.34, 6.725, 14.835], [-6.684, 5.299, 14.838], [-3.503, 6.508, 15.219], [-8.53, 9.533, 15.232], [0.58, 1.306, 16.613], [-0.578, 6.743, 16.616], [-6.009, 8.033, 16.82], [0.005, 4.025, 17.195], [-5.295, 5.409, 17.333], [-6.723, 10.66, 17.331], [-8.013, 6.029, 17.406], [2.644, 3.306, 17.366], [-2.636, 4.742, 17.369], [-2.001, 2.019, 18.221], [-8.761, 8.661, 18.401], [-3.258, 7.406, 18.397], [1.108, 2.899, 19.756], [-5.524, 9.587, 19.851], [-4.159, 4.256, 19.812], [-1.099, 5.147, 19.76], [-7.862, 11.809, 19.808], [-6.493, 6.478, 19.854], [-1.997, 2.017, 21.301], [-8.674, 8.681, 21.394], [-3.343, 7.386, 21.399], [0.674, 1.345, 22.154], [-6.01, 8.036, 22.229], [-0.659, 6.697, 22.16], [0.005, 4.021, 22.259], [-6.686, 10.704, 22.328], [-5.33, 5.363, 22.321], [-2.659, 4.678, 23.105], [2.669, 3.365, 23.118], [-8.013, 6.03, 23.213], [-0.421, 2.472, 24.62], [-7.163, 9.167, 24.721], [-1.807, 7.816, 24.696], [-10.215, 8.243, 24.709], [-4.876, 6.897, 24.724], [0.488, 5.586, 24.602], [-2.689, 4.724, 26.177], [2.715, 3.338, 26.194], [-8.01, 6.031, 26.208], [-1.989, 2.039, 26.954], [-8.678, 8.71, 27.157], [-3.325, 7.358, 27.141], [0.656, 1.356, 27.175], [-6.006, 8.028, 27.194], [-0.635, 6.694, 27.168]]}}, {"contact_face": "(001)", "contact_strains_percent": [0.0, -3.8], "area_angstrom2": 80.4, "formula": "As44Ga43Sn35Ta12", "electron_barrier_eV": 0.78, "hole_barrier_eV": 0.44, "interface_energy_J_per_m2": 0.83, "rough_electron_barriers_at_the_semiconductors_upper_and_lower_faces_from_the_field_in_its_middle_eV": [0.73, 0.84], "k_mesh": [6, 2, 1], "largest_force_eV_per_angstrom": 0.118, "relaxation_settled": true, "thickest_mixed_layer_angstrom": 0.0, "contact_atoms": 47, "contact_atoms_over_3.6_angstrom_from_the_semiconductors": 34, "structure_from_the_learned_potential": {"lattice_angstrom": [[4.01, 4.01, 0.0], [-12.029, 8.019, 0.0], [5.907, -1.6, 39.124]], "species": ["Sn", "Sn", "Sn", "Sn", "Sn", "Sn", "Sn", "Sn", "Sn", "Sn", "Sn", "Ga", "Ga", "Ga", "As", "As", "As", "As", "As", "Ga", "Ga", "Ga", "Ga", "Ga", "As", "As", "As", "As", "As", "Ga", "Ga", "Ga", "Ga", "Ga", "As", "As", "As", "As", "As", "Ga", "Ga", "Ga", "Ga", "Ga", "As", "As", "As", "As", "As", "Ga", "Ga", "Ga", "Ga", "Ga", "As", "As", "As", "As", "As", "Ga", "Ga", "Ga", "Ga", "Ga", "As", "As", "As", "As", "As", "Ga", "Ga", "Ga", "Ga", "Ga", "As", "As", "As", "As", "As", "Ga", "Ga", "Ga", "Ga", "Ga", "As", "As", "As", "As", "As", "Ga", "Ga", "Ga", "Ga", "Ga", "As", "As", "As", "As", "Sn", "Sn", "Sn", "Sn", "Sn", "Sn", "Sn", "Sn", "Sn", "Sn", "Sn", "Sn", "Ta", "Ta", "Ta", "Ta", "Ta", "Ta", "Sn", "Sn", "Sn", "Sn", "Sn", "Sn", "Sn", "Sn", "Sn", "Sn", "Sn", "Sn", "Ta", "Ta", "Ta", "Ta", "Ta", "Ta"], "cartesian_positions_angstrom": [[-0.082, 0.31, -16.909], [-1.42, 5.637, -16.845], [-6.78, 7.009, -16.815], [-2.246, 2.448, -15.082], [-3.658, 7.95, -15.029], [-9.125, 9.242, -15.056], [-5.893, 10.222, -15.04], [-4.52, 4.698, -15.029], [0.787, 3.542, -14.96], [-8.035, 11.973, -13.3], [-7.359, 8.019, -12.928], [-3.239, 4.022, -12.693], [-0.646, 3.988, -12.694], [-4.587, 7.962, -12.573], [-0.022, 1.952, -11.425], [0.001, 6.019, -11.427], [-4.002, 5.966, -11.309], [-7.993, 10.074, -11.347], [-8.043, 5.989, -11.324], [1.972, 2.001, -9.973], [-2.014, 1.924, -9.974], [-6.016, 5.926, -9.899], [-1.968, 6.092, -9.933], [-6.022, 10.096, -9.886], [-1.989, 3.996, -8.583], [-6.017, 8.013, -8.546], [1.997, 3.98, -8.514], [-10.023, 8.06, -8.485], [-6.008, 3.995, -8.435], [-0.019, 3.998, -7.114], [-8.002, 8.029, -7.094], [-3.96, 4.004, -7.097], [3.999, 4.013, -7.086], [-4.035, 8.012, -7.079], [-0.006, 2.006, -5.67], [-8.023, 6.019, -5.673], [-8.015, 10.026, -5.668], [0.005, 6.003, -5.679], [-4.008, 6.005, -5.667], [-6.015, 10.024, -4.253], [-2.005, 6.015, -4.253], [-6.015, 6.015, -4.253], [2.005, 2.005, -4.253], [-2.005, 2.005, -4.253], [-10.024, 8.019, -2.835], [-6.015, 4.01, -2.835], [-6.015, 8.019, -2.835], [2.005, 4.01, -2.835], [-2.005, 4.01, -2.835], [-4.01, 8.019, -1.418], [0.0, 4.01, -1.418], [-4.01, 4.01, -1.418], [-8.019, 8.019, -1.418], [0.0, 0.0, -1.418], [-8.019, 6.015, 0.0], [0.0, 6.015, 0.0], [-4.01, 6.015, 0.0], [-8.019, 10.024, 0.0], [0.0, 2.005, 0.0], [-2.005, 6.015, 1.418], [2.005, 2.005, 1.418], [-2.005, 2.005, 1.418], [-6.015, 6.015, 1.418], [-6.015, 10.024, 1.418], [-2.005, 8.019, 2.835], [2.005, 4.01, 2.835], [-2.005, 4.01, 2.835], [-6.015, 8.019, 2.835], [-10.024, 8.019, 2.835], [0.0, 4.01, 4.253], [-8.019, 8.019, 4.253], [0.0, 0.0, 4.253], [-4.01, 4.01, 4.253], [-4.01, 8.019, 4.253], [-0.037, 6.016, 5.67], [-8.014, 10.018, 5.664], [-0.022, 2.007, 5.666], [-3.987, 6.018, 5.672], [-7.99, 6.01, 5.691], [1.997, 2.046, 7.057], [-2.05, 2.021, 7.067], [-6.009, 9.959, 7.082], [-5.957, 6.014, 7.112], [-2.018, 6.036, 7.143], [-10.049, 8.015, 8.393], [1.92, 4.048, 8.505], [-2.062, 3.992, 8.529], [-5.937, 4.041, 8.582], [-5.903, 7.982, 8.583], [-8.051, 7.933, 9.775], [-0.014, 0.193, 9.79], [-0.093, 3.985, 9.975], [-3.857, 8.075, 10.095], [-3.976, 3.918, 10.105], [-8.068, 10.053, 10.924], [-0.407, 2.009, 11.391], [-7.964, 6.128, 11.448], [-0.479, 5.933, 11.501], [-3.281, 5.964, 11.701], [1.925, 2.124, 12.482], [-6.245, 9.481, 12.711], [-4.55, 7.193, 14.195], [0.495, 5.985, 14.154], [-10.104, 7.96, 14.168], [2.886, 4.068, 14.228], [-7.437, 5.905, 14.289], [-2.583, 4.668, 14.395], [-6.931, 9.378, 16.014], [-5.511, 4.051, 16.098], [-0.152, 2.727, 16.163], [-8.876, 7.358, 16.635], [-3.53, 6.065, 16.737], [1.791, 4.749, 16.713], [-11.58, 8.053, 16.735], [-6.178, 6.733, 16.719], [-0.881, 5.387, 16.694], [-9.543, 10.05, 17.62], [-4.2, 8.748, 17.642], [-2.882, 3.385, 17.694], [-10.425, 6.941, 19.142], [-5.098, 5.603, 19.166], [0.258, 4.27, 19.196], [-7.332, 7.854, 19.14], [-1.963, 6.505, 19.177], [-0.661, 1.151, 19.204], [-9.56, 10.062, 20.681], [-4.206, 8.728, 20.654], [-2.872, 3.38, 20.714], [-6.877, 9.394, 21.576], [-5.546, 4.058, 21.582], [-0.2, 2.713, 21.639], [-8.883, 7.375, 21.607], [-3.536, 6.065, 21.614], [1.805, 4.716, 21.703]]}, "structure_relaxed_in_r2scan": {"lattice_angstrom": [[4.01, 4.01, 0.0], [-12.029, 8.019, 0.0], [5.97, -1.573, 39.044]], "species": ["Sn", "Sn", "Sn", "Sn", "Sn", "Sn", "Sn", "Sn", "Sn", "Sn", "Sn", "Ga", "Ga", "Ga", "As", "As", "As", "As", "As", "Ga", "Ga", "Ga", "Ga", "Ga", "As", "As", "As", "As", "As", "Ga", "Ga", "Ga", "Ga", "Ga", "As", "As", "As", "As", "As", "Ga", "Ga", "Ga", "Ga", "Ga", "As", "As", "As", "As", "As", "Ga", "Ga", "Ga", "Ga", "Ga", "As", "As", "As", "As", "As", "Ga", "Ga", "Ga", "Ga", "Ga", "As", "As", "As", "As", "As", "Ga", "Ga", "Ga", "Ga", "Ga", "As", "As", "As", "As", "As", "Ga", "Ga", "Ga", "Ga", "Ga", "As", "As", "As", "As", "As", "Ga", "Ga", "Ga", "Ga", "Ga", "As", "As", "As", "As", "Sn", "Sn", "Sn", "Sn", "Sn", "Sn", "Sn", "Sn", "Sn", "Sn", "Sn", "Sn", "Ta", "Ta", "Ta", "Ta", "Ta", "Ta", "Sn", "Sn", "Sn", "Sn", "Sn", "Sn", "Sn", "Sn", "Sn", "Sn", "Sn", "Sn", "Ta", "Ta", "Ta", "Ta", "Ta", "Ta"], "cartesian_positions_angstrom": [[-0.143, 0.222, -16.729], [-1.502, 5.56, -16.715], [-6.855, 6.934, -16.732], [-2.036, 2.05, -14.841], [-3.717, 7.888, -15.028], [-9.115, 9.194, -15.045], [-5.906, 10.182, -15.043], [-4.563, 4.574, -15.057], [0.718, 3.344, -14.971], [-7.962, 12.139, -13.224], [-7.4, 8.084, -12.87], [-3.203, 4.0, -12.742], [-0.597, 4.035, -12.694], [-4.616, 7.955, -12.563], [-0.001, 2.04, -11.341], [0.021, 6.058, -11.409], [-3.99, 5.944, -11.319], [-8.019, 10.151, -11.316], [-8.066, 5.989, -11.323], [1.991, 2.028, -9.918], [-2.025, 1.94, -9.938], [-6.018, 5.919, -9.921], [-1.968, 6.093, -9.936], [-6.032, 10.115, -9.878], [-1.99, 4.016, -8.561], [-6.022, 8.013, -8.557], [1.999, 4.002, -8.474], [-10.019, 8.072, -8.462], [-6.016, 4.0, -8.437], [-0.024, 4.012, -7.094], [-7.994, 8.026, -7.088], [-3.97, 4.015, -7.094], [4.005, 4.024, -7.066], [-4.041, 8.016, -7.087], [-0.006, 2.017, -5.66], [-8.024, 6.017, -5.672], [-8.012, 10.028, -5.666], [0.003, 6.017, -5.672], [-4.011, 6.014, -5.666], [-6.015, 10.024, -4.253], [-2.005, 6.015, -4.253], [-6.015, 6.015, -4.253], [2.005, 2.005, -4.253], [-2.005, 2.005, -4.253], [-10.024, 8.019, -2.835], [-6.015, 4.01, -2.835], [-6.015, 8.019, -2.835], [2.005, 4.01, -2.835], [-2.005, 4.01, -2.835], [-4.01, 8.019, -1.418], [0.0, 4.01, -1.418], [-4.01, 4.01, -1.418], [-8.019, 8.019, -1.418], [0.0, 0.0, -1.418], [-8.019, 6.015, 0.0], [0.0, 6.015, 0.0], [-4.01, 6.015, 0.0], [-8.019, 10.024, 0.0], [0.0, 2.005, 0.0], [-2.005, 6.015, 1.418], [2.005, 2.005, 1.418], [-2.005, 2.005, 1.418], [-6.015, 6.015, 1.418], [-6.015, 10.024, 1.418], [-2.005, 8.019, 2.835], [2.005, 4.01, 2.835], [-2.005, 4.01, 2.835], [-6.015, 8.019, 2.835], [-10.024, 8.019, 2.835], [0.0, 4.01, 4.253], [-8.019, 8.019, 4.253], [0.0, 0.0, 4.253], [-4.01, 4.01, 4.253], [-4.01, 8.019, 4.253], [-0.043, 6.022, 5.665], [-8.006, 10.018, 5.66], [-0.016, 2.004, 5.659], [-3.991, 6.02, 5.671], [-7.991, 6.008, 5.7], [2.008, 2.041, 7.041], [-2.047, 2.025, 7.043], [-6.011, 9.95, 7.093], [-5.958, 6.005, 7.118], [-2.022, 6.046, 7.144], [-10.036, 8.015, 8.384], [1.92, 4.05, 8.464], [-2.061, 3.994, 8.491], [-5.941, 4.041, 8.598], [-5.902, 7.966, 8.596], [-8.05, 7.886, 9.784], [-0.017, 0.22, 9.752], [-0.091, 3.986, 9.929], [-3.872, 8.07, 10.119], [-3.95, 3.924, 10.102], [-8.088, 10.06, 10.831], [-0.461, 2.018, 11.36], [-8.02, 6.1, 11.499], [-0.444, 5.925, 11.472], [-3.213, 5.948, 11.682], [1.892, 2.224, 12.354], [-6.365, 9.753, 12.742], [-4.604, 7.197, 14.223], [0.473, 6.04, 14.14], [-10.06, 8.204, 14.177], [2.916, 4.058, 14.166], [-7.454, 5.886, 14.295], [-2.63, 4.738, 14.331], [-6.998, 9.327, 15.729], [-5.535, 4.058, 15.954], [-0.126, 2.683, 16.105], [-8.889, 7.304, 16.562], [-3.562, 6.043, 16.719], [1.783, 4.729, 16.636], [-11.599, 7.996, 16.687], [-6.199, 6.733, 16.749], [-0.903, 5.372, 16.627], [-9.545, 10.0, 17.643], [-4.227, 8.724, 17.626], [-2.9, 3.361, 17.659], [-10.441, 6.869, 19.098], [-5.083, 5.565, 19.133], [0.243, 4.236, 19.138], [-7.385, 7.795, 19.136], [-1.937, 6.468, 19.132], [-0.688, 1.129, 19.143], [-9.563, 10.016, 20.61], [-4.206, 8.704, 20.618], [-2.857, 3.349, 20.639], [-6.89, 9.341, 21.593], [-5.533, 4.042, 21.54], [-0.193, 2.662, 21.616], [-8.897, 7.332, 21.605], [-3.536, 6.05, 21.549], [1.799, 4.667, 21.656]]}}], "notes_on_the_results": {"notes": ["in cell 1 the two interfaces together are rich in the semiconductor's anions, as the search could choose among a face's endings and add atoms; a real contact with fewer to draw on could have another barrier", "the search could add or remove atoms at the chemical potentials given, as if from a reservoir, and the interface energy includes what that gained; had the two crystals been their only source, with pure elements left over, the same cells would give 1.02 J/m², or less if those elements reacted in turn", "the calculated gap is 0.2 to 0.4 eV narrower than the measured one"]}, "run_times": ["structure search with the learned potential PET-MAD, 3 runs (103 to 145 atoms): 577 to 964 s each on 16 vCPUs (AMD EPYC).", "r²SCAN relaxation in our DFT code, 3 runs (103 to 145 atoms): 137 to 332 s each on 16 vCPUs (AMD EPYC, Intel Xeon).", "r²SCAN single point in our DFT code (103 atoms): 878 s on 16 vCPUs (Intel Xeon).", "r²SCAN single point in our DFT code (145 atoms): 154 s on 60 vCPUs (AMD EPYC).", "r²SCAN single point in our DFT code (134 atoms): 216 s on 16 vCPUs (AMD EPYC)."]}